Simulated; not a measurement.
{"formula": "Na3Pr2HoSe6", "space_group": "C2/m", "property": "relaxed structure and formation energy", "method": {"name": "r²SCAN+rVV10", "program": "our DFT code"}, "notes": ["A learned potential took the relaxation's first steps, and DFT finished it. No distortion of lower symmetry was looked for, except any that an order of spins or orbitals brings, so the crystal may be unstable against one.", "The hull is built from a list of measured and predicted phases of these elements, in the same method. Most of those were relaxed by a learned potential and then loosely by DFT, which in a few left the potential's cell as it was.", "A label such as Na1 counts that element's sites, in the structure's order.", "The formation energy is relative to bcc Na, double hcp Pr, hcp Ho (taken without spin, though weak 5d moments would lower that metal by about 20 meV per atom in r²SCAN with 4f frozen) and trigonal Se.", "Our list of phases has no other structure of this formula, so none was compared.", "Pr and Ho are calculated as trivalent, with their 4f electrons held in the core, so those moments and levels are left out. Their PAW files are pslibrary's, regenerated with an added f projector that was set by agreement with VASP.", "Holding 4f in the core leaves false steps in formation energy from one lanthanide to the next. The energy above the hull mostly cancels these steps. A frozen 4f shell overstates the lanthanides' contraction. In our r²SCAN tests against measured cells, insulators' volumes were typically 2% too large with Pr or Nd and 1 to 2% too small with Dy to Tm, against 0.5% too large with Y, La or Lu.", "The gap in r²SCAN+rVV10 is usually too narrow, but the 4f levels that are left out, above all Pr's and Tb's, can really lie inside a wide gap, and make the real one narrower still."], "values": {"formation_energy_eV_per_atom": -1.957, "energy_above_hull_meV_per_atom": 5, "band_gap_eV": 2.1, "gap_is_direct": false, "least_direct_gap_eV": 2.44, "density_g_per_cm3": 5.17, "volume_Å3_per_atom": 26.48, "magnetic_order_without_4f_moments": "none", "dimensions_of_bonding": 3, "is_polar": false, "nearest_neighbours_Å": {"Ho–Se": 2.86, "Pr–Se": 2.97, "Na–Se": 2.99}, "neighbours": {"Na1": "6 Se (4 at 2.99 and 2 at 3.10 Å) [NaSe₆ octahedron, angles 86 to 94°]", "Na2": "6 Se (2 at 2.99, 2 at 3.01 and 2 at 3.08 Å) [NaSe₆ octahedron, angles 85 to 93°]", "Pr": "6 Se at 2.97 Å [PrSe₆ octahedron, angles 86 to 93°]", "Ho": "6 Se (2 at 2.86 and 4 at 2.87 Å) [HoSe₆ octahedron]", "Se1": "1 Ho at 2.86 Å, 2 Pr at 2.97 Å and 3 Na (2 at 3.01 and 1 at 3.10 Å)", "Se2": "1 Ho at 2.87 Å, 2 Pr at 2.97 Å and 3 Na (2 at 2.99 and 1 at 3.08 Å)"}, "lowest_mixture_of_other_formulas": [{"formula": "NaPrSe2", "space_group": "R-3m", "share_of_atoms": 0.667, "formation_energy_eV_per_atom": -1.947, "structure_is_from": "the Materials Project"}, {"formula": "NaHoSe2", "space_group": "R-3m", "share_of_atoms": 0.333, "formation_energy_eV_per_atom": -1.994, "structure_is_from": "the Materials Project"}], "energy_above_that_mixture_meV_per_atom": 5}, "structure": {"cell": {"a": 7.304, "b": 12.653, "c": 7.298, "beta": 109.52}, "sites": [["Na", "2a", 0, 0, 0], ["Na", "4g", 0, 0.3319, 0], ["Pr", "4h", 0, 0.1664, 0.5], ["Ho", "2d", 0, 0.5, 0.5], ["Se", "4i", 0.2576, 0, 0.7378], ["Se", "8j", 0.2405, 0.3389, 0.7388]], "relaxed_in": "r²SCAN+rVV10", "before_relaxation": {"source": "a calculated one from the Alexandria database", "space_group": "C2/m", "cell": {"a": 7.37, "b": 12.766, "c": 7.437, "beta": 109.32}, "sites": [["Na", "2a", 0, 0, 0], ["Na", "4g", 0, 0.3324, 0], ["Pr", "4h", 0, 0.1665, 0.5], ["Ho", "2d", 0, 0.5, 0.5], ["Se", "4i", 0.2555, 0, 0.7336], ["Se", "8j", 0.2396, 0.3386, 0.7348]]}}, "notes_on_the_results": {"notes": ["Through its 6 Se, each Na shares edges with 6 Na, 4 Pr and 2 Ho, and corners with 4 Pr and 2 Ho. Through its 6 Se, Pr shares edges with 6 Na, 3 Pr and 3 Ho, and corners with 6 Na. Through its 6 Se, Ho shares edges with 6 Na and 6 Pr, and corners with 6 Na.", "No moments survive from a start with parallel spins.", "The band gap is indirect, from Γ to the zone-boundary point k = (0, 1, 0). The least direct gap lies at the zone-boundary point k = (0.5, 0.5, −0.5). Here k is in the reciprocal axes of the conventional cell."], "on_the_method": {"known_error": "On compounds with a large volume per atom in our tests, it missed measured formation enthalpies by 0.06 eV per atom and volumes by 1.7% on average. Its competing phases and elements may have used any of our builds. Put on one zero, their energies agreed within 0.13 meV per atom in nine of ten, but about one magnetic run in fifty ended in another state."}}, "run_times": {"relaxation_and_ground_state": ["The learned potential PET-OMat, first guess at the structure, which DFT may not use (12 atoms): 9 s on 4 vCPUs (AMD EPYC).", "Our DFT code, r²SCAN+rVV10 single point (12 atoms, 40 k-points, spin-polarised): 9 s on 4 vCPUs (AMD EPYC).", "Our DFT code, r²SCAN+rVV10 single point (12 atoms, 5×5×5 k-mesh): 11 s on 16 vCPUs (Intel Xeon).", "Our DFT code, r²SCAN+rVV10 relaxation (12 atoms, 40 k-points, 5 steps): 6 s on 16 vCPUs (AMD EPYC).", "Our DFT code, r²SCAN+rVV10 single point with band energies, 2 runs (12 atoms, 36 k-points): 6 s (bands at 79 k-points) and 10 s (bands at 48 k-points) on 16 vCPUs.", "Our DFT code, r²SCAN+rVV10 single point with band energies (12 atoms, 36 k-points, bands at 15 k-points): 6 s on 4 vCPUs (AMD EPYC).", "Together these used 10 vCPU-minutes."]}}